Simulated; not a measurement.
{"formula": "Th3HgC", "space_group": "Pm-3m", "property": "orbital make-up of the electronic states", "method": {"name": "r²SCAN, with Löwdin's projections of the states", "program": "our DFT code", "known_error": "In our tests on 61 crystals, our DFT code and VASP agreed within 0.05 eV on a centre and 1 point on a share nine times in ten, but another choice of orbitals often changes a share by 10 to 60% of itself, and typically moves a centre by 0.1 eV, or by 0.3 for an early metal's d and 0.7 for a metal's p."}, "notes": ["Our DFT code projects the states on free atoms' orbitals, made orthogonal by Löwdin's method, and our own script averages over energy, so counts and shares are approximate.", "A shell's centre is the mean energy of the middle 80% of its filled states, over all its element's atoms, and its marks are the means around their 10% and 90% points. Its count includes its share of the bonds, so a formally empty shell has one too.", "Energies are from the Fermi level, and states are counted down to −12 eV, or −17 for Th 6d, Hg 5d and C 2p. A shell may have gaps between its marks, so its centre is a mean and needn't be a level. Weight in a distant band can pull a mark far out, and the centre too.", "Densities of states are of both spins, and are converged to about 5%, except beside narrow peaks and in dips. Those at the Fermi level are averaged over about 0.1 eV, so beside a steep edge they take in its tail.", "The rest of the states lies in shells that aren't named, such as most elements' outer s, or in no orbital, as between the atoms. Most metals' empty p shells aren't projected on, so their neighbours' counts and shares take in part of that weight.", "The d shell of Th is wide enough to take in part of the neighbours' states, so its weight in the filled states and at the Fermi level can be too high.", "The f shell of Th is empty in the free atom, so its count is mixed in from other states, and its weight in the filled states and at the Fermi level depends much on the projection.", "These states are calculated without spin–orbit coupling, which would split Hg 5d, Th 5f and Th 6d."], "caution": "The crystal's structure or ground state is in some doubt; see the notes after the results.", "values": {"filled_shells": {"Th 6d": {"electrons_per_atom": 2.8, "centre_eV": -1.9, "lower_mark_eV": null, "upper_mark_eV": -0.4}, "Th 5f": {"electrons_per_atom": 0.5, "centre_eV": -1.58, "lower_mark_eV": -5.3, "upper_mark_eV": -0.3}, "Hg 5d": {"electrons_per_atom": 9.8, "centre_eV": -7.19, "lower_mark_eV": -7.3, "upper_mark_eV": -7.1}, "C 2p": {"electrons_per_atom": 2.9, "centre_eV": -2.66, "lower_mark_eV": -4.1, "upper_mark_eV": -1.1}}, "states_at_the_fermi_level_per_eV_per_atom": 0.67, "mean_states_per_eV_per_atom_in_ranges_from_the_fermi_level": {"−1.5 to 0 eV": 0.88, "−0.3 to 0 eV": 0.58, "0 to 0.3 eV": 0.89, "0 to 1.5 eV": 1.11}, "shares_at_the_fermi_level_percent": {"Th 6d": 64, "Th 5f": 23, "C 2p": 2, "Hg 5d": 1, "the rest": 10}, "states_at_the_fermi_level_per_eV_per_atom_of_its_element": {"Th 6d": 0.72, "Th 5f": 0.26, "Hg 5d": 0.034, "C 2p": 0.079}}, "structure": {"cell": {"a": 5.071}, "sites": [["Th", "3c", 0, 0.5, 0.5], ["Hg", "1a", 0, 0, 0], ["C", "1b", 0.5, 0.5, 0.5]], "relaxed_in": "r²SCAN", "starting_structure": "a calculated one, made by putting other elements into a structure from the Materials Project or the Crystallography Open Database and relaxing it with the learned potential PET-OMat"}, "ground_state": {"method": "r²SCAN", "program": "our DFT code", "energy_above_hull_meV_per_atom": 72, "magnetic_order": "none"}, "notes_on_the_results": {"notes": ["Part of Th 6d lies far down, among the s bands, which pull its lower mark down to −6.2 eV, so that isn't given as a value.", "Within 1.5 eV of the Fermi level the density of states, per eV and atom and averaged over about 0.1 eV, is highest (1.62) at +1.45 eV. Within 1.5 eV of the Fermi level it is lowest (0.58) at −0.15 eV.", "The remaining notes are on the crystal's structure and ground state.", "The crystal lies 72 meV per atom above another structure of this formula, one from OQMD in space group Cmcm."]}, "run_times": {"this_property": ["Our DFT code, r²SCAN single point with density of states (5 atoms, 7×7×7 k-mesh, 13×13×13 k-mesh for the density of states): 23 s on 4 vCPUs (Intel Xeon)."]}}